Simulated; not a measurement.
{"formula": "Tb3WO6(BO3)", "space_group": "P6_3", "property": "point defect", "of": {"defect": "Tb on W's site"}, "method": {"name": "HSE06 supercell at one k-point, with the atoms held where r²SCAN left them after a search in PBEsol, and corrected for its size, with the 4f electrons of Tb held in the core, as many as Tb³⁺ has", "program": "VASP 6.6.1, with our DFT code for the band gap and the permittivities, and pydefect 0.10.1 for the correction", "known_error": "This sort of defect wasn't checked systematically, but donors' levels deeper than 0.1 eV were 0.3 eV from measured ones on average, and anion vacancies' 0.5 eV; any level at which the 4f shell of Tb gains or loses an electron is missing, and so is any charge that needs one; it binds localised holes less deeply than our study in r²SCAN, by up to 2 eV in the widest gaps."}, "notes": ["Charges from +3 to −3 were calculated, in a supercell of 84 atoms whose images lie 10.0 Å apart. There, at one mean-value k-point, away from Γ, VASP relaxed 29 defect structures with PBEsol, and then, with r²SCAN, the best at each charge that the defect held. A relaxation stops, often at its first step in the second functional, once it is predicted to gain under 4 meV more in the first or 8 meV in the second, and that gain is counted. One that runs out of steps may have up to 50 meV left. The size correction (after Kumagai and Oba) uses a static permittivity of 14.2 to 15.8 by axis.", "A real Tb ion may take a hole itself, and turn tetravalent, so a state or level that has holes on other atoms may not be real.", "In such a compound of W, HSE06's gap may be too wide as well as too narrow, and the levels' depths err with it.", "The remaining notes are on the crystal's structure and ground state.", "Tb is calculated as trivalent, with its 4f electrons held in the core, so their moment and levels are left out. Its PAW file is pslibrary's, regenerated with an added f projector that was set by agreement with VASP.", "Tb's filled 4f level can really lie above the anions' bands, and narrow the gap greatly.", "The gap in r²SCAN is usually too narrow, unless a real 4f level lies inside it.", "The ground state's values with spin–orbit coupling are our DFT code's without it, plus the changes that VASP finds in r²SCAN, since our DFT code can't add it with our PAW files that hold 4f electrons in the core."], "caution": "Some of these results are doubtful; see the notes after them.", "values": {"host_band_gap_eV": 4.86, "stable_charges": null, "transition_levels": [{"charges": "+3/+1", "above_valence_band_eV": null, "below_conduction_band_eV": null}, {"charges": "+1/-1", "above_valence_band_eV": null, "below_conduction_band_eV": null}, {"charges": "-1/-3", "above_valence_band_eV": 1.93, "below_conduction_band_eV": 2.93}]}, "structure": {"cell": {"a": 8.478, "c": 5.363}, "sites": [["Tb", "6c", 0.0833, 0.358, 0], ["W", "2b", "1/3", "2/3", 0.458], ["B", "2a", 0, 0, 0.3368], ["O", "6c", 0.0523, 0.181, 0.3462], ["O", "6c", 0.1337, 0.619, 0.2245], ["O", "6c", 0.1977, 0.7315, 0.6653]], "relaxed_in": "r²SCAN", "starting_structure": "a calculated one from the Materials Project"}, "ground_state": {"method": "r²SCAN", "program": "our DFT code", "energy_above_hull_meV_per_atom": 3, "magnetic_order_without_4f_moments": "none"}, "notes_on_the_results": {"notes": ["VASP then ran HSE06 on eight of the defect's structures and on the perfect cell, with the atoms held. Those are the states that were stable in r²SCAN or might become so, and the hybrid hasn't tested any other charge. The valence-band top is the perfect cell's highest level, moved by r²SCAN's step from its k-point to the true top, and the gap of 4.9 eV is HSE06's by our DFT code. These values leave out spin–orbit coupling, which narrows the ground state's gap by 0.06 eV. The 4f electrons of Tb are held in the core, so any band edge, level or trapping that they would bring is left out.", "The study in r²SCAN has these doubts. At a charge of +2, but for the move of the valence-band top to HSE06's, holes are bound hardly more deeply than in the perfect crystal, if at all, and may lie on the host. So that charge isn't counted. The closed shell at a charge of +1 came out unstable beside a stable open one, from whose structure it wasn't started. So a lower form or spin of it may have been missed, and its energy and levels aren't settled. By this method a hole also traps itself in the perfect crystal, by 0.75 eV, so no more than the rest of its depth binds it to the defect. Whether a charge more positive than +1 is stable isn't known, since that turns on an energy that this method can't give. The hybrid ran only on its structures, so a level beside a charge of +2 and +1 isn't settled here either.", "As the Fermi level rises through the gap, the defect's charge seems to go from +3 to +1, then −1, then −3. (+3/+1) isn't settled, and came out 1.36 eV above the valence-band top and 3.50 eV below the conduction-band bottom. It takes more than one electron at once, but there the charge +2 lies 0.01 eV higher, so near that a negative U isn't shown. (+1/−1) isn't settled, and came out 1.48 eV above the valence-band top and 3.39 eV below the conduction-band bottom. It takes more than one electron at once, but there the charge 0 lies 0.02 eV higher, so near that a negative U isn't shown. (−1/−3) lies 1.93 eV above the valence-band top and 2.93 eV below the conduction-band bottom. It takes more than one electron at once (negative U), and there the charge −2 lies 0.30 eV higher.", "Counting from the valence-band top, the study from r²SCAN's energies, in the same gap, has (+3/+2) at 1.04 eV; (+2/0) at 1.39 eV; (0/−1) at 1.57 eV; (−1/−2) unsettled at 1.70 eV; (−2/−3) at 1.99 eV. That study's energy at a charge of −2 isn't plain r²SCAN's, whose self-interaction tends to spread a carrier. The trapped hole's energy is taken from its orbital, as calculated in the same structure without that carrier. Not all of that study's levels are settled.", "At a charge of −3, it has 6 O at 2.18 to 2.25 Å, where W had 6 O at 1.87 to 1.98 Å. At a charge of −1, it has 6 O at 2.14 to 2.27 Å, where W had 6 O at 1.87 to 1.98 Å, and lies 0.3 Å off the site, and one O atom has moved 0.9 Å off its site, and two O have formed a bond of 1.48 Å. At a charge of +1, it has 6 O at 2.08 to 2.33 Å, where W had 6 O at 1.87 to 1.98 Å, and lies 0.4 Å off the site, and one O atom has moved 1.6 Å off its site, and two O have formed a bond of 1.45 Å. At a charge of +3, it has 6 O at 2.14 to 2.38 Å, where W had 6 O at 1.87 to 1.98 Å, and 3 O atoms have moved 1.2 to 1.3 Å off their sites, and two O have formed a bond of 1.51 Å.", "At a charge of +3, HSE06 leaves a force of 0.9 eV/Å, net of any in the perfect cell, on an atom, so that state might gain up to some tenths of an eV by relaxing. With self-interaction taken out, the study in r²SCAN traps a hole 1.99 eV from the valence-band top, at a charge of −2. Methods can differ by half an eV or more on such a carrier, even on one structure.", "This Tb has no valence electron left to give once the defect's charge is −3, so at −1, +1 and +3 the further holes are on the host's atoms. Only the nearest neighbours are listed, so longer bonds may be left out."]}, "run_times": {"this_property": ["Our DFT code, r²SCAN single point (28 atoms, 45 k-points): 21 s on 4 vCPUs (AMD EPYC).", "Our DFT code, HSE06 single point with band energies (28 atoms, 36 k-points, bands at 2 k-points): 3.3 min on 16 vCPUs (Intel Xeon).", "Our DFT code, r²SCAN single point with band energies (28 atoms, 96 k-points, bands at 4 k-points): 22 s on 4 vCPUs (Intel Xeon).", "Our DFT code, r²SCAN DFPT Γ-point phonons, permittivity and Born charges with their ground state (28 atoms, 45 k-points): 39 min on 4 vCPUs (AMD EPYC 9R45).", "pydefect, finite-size charge corrections, 50 runs: 2 to 6 s each on 4 vCPUs, summing to 2.5 min.", "Its runs, timed or not, include those on the perfect crystal, and the semilocal search for the defect's structures."]}}